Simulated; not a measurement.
{"formula": "Eu2ScNbO7", "space_group": "Imma", "property": "band gap", "method": {"name": "HSE06, without phonons or spin–orbit coupling", "program": "dft", "known_error": "We have no test on trivalent europium, whose empty 4f level may set the gap, and in our tests on three chalcogenides of divalent europium, whose gaps start from 4f levels, HSE06 was 1 to 1.5 eV narrower than the measured gap."}, "notes": ["The least direct gap is taken within one spin.", "HSE06 with spin–orbit coupling isn't set up here for magnets.", "Spin–orbit coupling, which is left out, splits a partly filled f shell, and may change this gap markedly.", "Coordinates of k are in the reciprocal axes of the conventional cell.", "The remaining notes are on the crystal's structure and ground state.", "r²SCAN puts Eu's filled 4f levels too high, which narrows the gap of a compound of divalent Eu or closes it, and its volume can be 5% too small. It also binds trivalent Eu too weakly, by about 0.6 eV for each Eu atom beyond its usual error, in our test against measurement.", "r²SCAN can choose the wrong magnetic order, or give one to a crystal that really has none."], "caution": "The crystal's structure or ground state is in some doubt; see the notes after the results.", "structure": {"cell": {"a": 7.321, "b": 7.473, "c": 10.441}, "sites": [["Eu", "4a", 0, 0, 0], ["Eu", "4c", 0.25, 0.25, 0.25], ["Sc", "4d", 0.25, 0.25, 0.75], ["Nb", "4b", 0, 0, 0.5], ["O", "4e", 0, 0.25, 0.1295], ["O", "4e", 0, 0.25, 0.4325], ["O", "4e", 0, 0.25, 0.8487], ["O", "16j", 0.199, 0.0338, 0.625]], "relaxed_in": "r²SCAN", "starting_structure": "a calculated one from the Alexandria database"}, "values": {"band_gap_eV": 2.61, "gap_type": "indirect, but nearly direct", "valence_top_at": "zone-boundary point k = (0, 0, 1)", "conduction_bottom_at": "Γ", "least_direct_gap_eV": 2.63, "least_direct_gap_at": "zone-boundary point k = (0, 0, 1)", "band_gap_with_spin_orbit_eV": null}, "ground_state": {"method": "r²SCAN", "program": "dft", "energy_above_hull_meV_per_atom": 7, "band_gap_eV": 0.2, "magnetic_order": "ferromagnetic"}, "notes_on_the_results": {"notes": ["Both edges belong to the majority spin.", "The remaining notes are on the crystal's structure and ground state.", "Its Eu has a moment of about 6 μB, which marks it as trivalent, or nearly so. The real trivalent ion has no moment in its ground state, since its orbital moment, which is left out here, cancels its spin. r²SCAN also puts its one empty majority-spin 4f level at or just above the Fermi level, which closes any real gap or makes it far too narrow."]}, "run_times": {"this_property": ["HSE06 single point with band energies (22 atoms, 3×3×3 k-mesh, bands at 5 k-points, spin-polarised): 1.8 min on 16 vCPUs (Intel Xeon)."]}}